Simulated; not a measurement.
{"material": "amorphous Si₅₅H₄₅ at 1.650 g/cm³", "family": "covalent amorphous films", "design": {"base": "Si", "second": "H", "second_percent": 45, "third": null, "third_percent": 0, "fourth": null, "fourth_percent": 0, "packing": 80}, "nominal_atomic_percent": {"H": 45.0, "Si": 55.0}, "method": "One cell of this glass, which learned potentials quenched from the melt and DFT then relaxed. One cell's values scatter about the glass's. Springs hindered gas molecules from forming while it was hot, and where there is Si they also hinder any O from bonding to C or H. The density is an input. So fast a quench leaves far more dangling bonds than a real film has, and the composition may really crystallise or unmix. VASP then calculated the cells in r²SCAN+rVV10 at one k-point, without spin. A cell counts as relaxed if no force is over 0.15 eV/Å. A learned potential proposes how the ions follow a strain or a field, and directions in which it slides are pinned. That can leave one cell's modulus a fifth too high. The moduli are Voigt's averages, an upper bound. Neighbours are counted within 0.4 Å of the sum of their covalent radii but not across four-membered rings, and their means are over the atoms other than hydrogen. The mean bond length averages each kind of bond's median, and leaves out bonds to hydrogen. The formation energy is from the elements' crystals and molecules, whose runs had their own cutoff and k-meshes, with no correction. The electrons' responses are plain r²SCAN's. The spectrum is of independent electrons on a finer mesh, with the empty bands raised by HSE06's shift. The index is at 633 nm, from ε∞ in a finite field, with that spectrum's dispersion. A defect's absorption can pull a cell's index below √ε∞.", "check_against_measurements": {"summary": "Against measurements on deposited films, at their measured densities, this method's mean error, and its root-mean-square error in a change, were: Young's modulus 15% high and 31% (9 cases, and 4 with no value); index 31% high and 76% (10 cases, and 7 with no value); dielectric constant κ 4% low and 23% (13 cases, and 1 with no value). Over amorphous materials of all sorts, they were 1% high and 2% for 50 bond lengths, and 1% high and 13% for 53 coordination numbers. The index did no better than predicting no change. No formation energy or thermal conductivity was compared.", "properties": {"Young's modulus": {"bar": "missed, with an error in a change of 31%, against a bar of 22% and 143% for predicting no change", "least_change_taken_as_resolved": "37%"}, "dielectric constant κ": {"bar": "missed, with an error in a change of 23%, against a bar of 15% and 40% for predicting no change", "least_change_taken_as_resolved": "27%"}, "mean bond length": {"bar": "missed, with an error in a change of 2.7% among films, against a bar of 2% and 22% for predicting no change", "least_change_taken_as_resolved": "4%"}, "mean coordination number": {"bar": "missed, with an error in a change of 13% (15% among films), against a bar of 10% and 69% for predicting no change", "least_change_taken_as_resolved": "17%"}}, "failed": {"refractive index": "an error in a change of 76%, against a bar of 3.5% and 18% for predicting no change"}}, "atoms_in_the_cell": {"H": 66, "Si": 81}, "density_g_per_cm3": 1.65, "youngs_modulus_gpa": 38.786, "mean_coordination": 3.963, "mean_bond_length_angstrom": 2.351, "formation_energy_ev_per_atom": 0.152, "pressure_gpa": -0.333, "bulk_modulus_gpa": 25.842, "shear_modulus_gpa": 15.516, "hse06_gap_between_levels_at_gamma_ev": 0.116, "failures": ["It gave no response to a field. Its gap in r²SCAN is under 0.25 eV, which is too narrow for a finite field."], "structure_from_the_learned_potential": {"cubic_cell_side_angstrom": 13.307, "positions_angstrom": {"H": [[7.351, 7.938, 1.629], [11.838, 8.183, 3.327], [9.002, 8.031, 5.901], [11.739, 9.631, 1.696], [6.287, 5.529, 10.725], [0.962, 3.351, 2.84], [4.28, 6.541, 0.367], [1.838, 0.474, 2.554], [11.398, 7.183, 0.954], [5.578, 9.291, 10.907], [0.537, 13.104, 0.421], [6.888, 6.795, 8.576], [10.174, 5.333, 6.895], [4.744, 6.589, 9.518], [8.459, 8.608, 8.476], [1.948, 2.436, 5.195], [11.059, 4.384, 2.905], [12.252, 7.539, 9.919], [3.168, 9.881, 2.366], [5.808, 4.368, 3.995], [12.51, 6.927, 7.628], [7.477, 6.653, 12.606], [11.532, 1.583, 11.656], [9.623, 2.834, 12.699], [3.202, 3.816, 3.679], [7.277, 3.639, 6.897], [12.883, 5.412, 3.34], [2.598, 6.497, 2.354], [2.662, 2.957, 12.182], [9.198, 6.053, 11.098], [3.855, 4.995, 7.965], [0.312, 0.734, 5.861], [3.965, 3.541, 5.931], [13.294, 4.526, 0.974], [6.696, 7.856, 5.021], [11.765, 4.669, 5.346], [9.612, 1.535, 9.849], [4.923, 1.357, 3.887], [7.642, 10.147, 11.451], [11.388, 4.524, 10.978], [1.649, 11.58, 3.502], [2.606, 2.977, 8.049], [9.441, 5.307, 4.447], [3.054, 13.113, 4.522], [6.116, 8.322, 13.024], [0.07, 8.135, 12.848], [7.028, 1.337, 10.163], [2.129, 8.237, 0.671], [0.257, 2.129, 0.907], [2.389, 0.029, 12.575], [10.634, 8.241, 8.717], [6.188, 5.809, 2.089], [6.749, 11.404, 0.164], [4.565, 3.938, 10.192], [7.043, 3.648, 9.278], [3.818, 8.622, 12.467], [0.596, 6.101, 12.402], [4.441, 6.154, 3.825], [1.247, 5.257, 7.242], [9.011, 7.774, 3.289], [12.934, 1.47, 3.479], [3.654, 12.945, 6.873], [9.165, 6.403, 8.769], [7.064, 1.874, 5.478], [0.382, 3.012, 11.782], [10.806, 8.647, 10.821]], "Si": [[11.653, 12.23, 9.869], [1.768, 6.957, 9.528], [5.426, 1.045, 2.51], [10.704, 9.461, 12.064], [5.895, 10.713, 3.267], [12.695, 5.683, 4.787], [12.488, 13.273, 6.475], [0.214, 10.761, 3.904], [1.568, 3.544, 11.047], [3.755, 6.402, 8.429], [2.708, 12.731, 3.136], [12.512, 2.681, 8.635], [6.642, 0.931, 11.542], [6.185, 4.4, 2.558], [3.719, 5.554, 12.721], [1.356, 0.266, 9.672], [1.614, 9.294, 9.45], [13.304, 9.874, 7.807], [11.721, 12.118, 4.59], [0.548, 9.154, 5.557], [8.113, 0.999, 4.879], [5.317, 4.58, 11.307], [7.736, 1.095, 2.588], [2.756, 3.678, 5.082], [8.019, 3.472, 8.173], [10.19, 2.129, 4.942], [5.638, 9.615, 9.458], [11.567, 0.88, 3.494], [4.42, 9.053, 2.372], [10.921, 0.267, 1.356], [8.292, 10.713, 2.701], [4.999, 12.598, 11.154], [3.47, 7.172, 3.359], [6.403, 2.988, 12.624], [10.293, 1.274, 12.669], [12.421, 11.098, 11.775], [4.664, 12.255, 1.968], [7.999, 12.196, 5.908], [1.063, 9.088, 0.1], [9.614, 10.969, 4.709], [12.86, 6.524, 9.022], [4.891, 9.076, 0.069], [1.544, 2.472, 8.964], [2.629, 12.549, 11.329], [1.46, 5.502, 5.788], [2.326, 7.635, 5.325], [10.172, 7.78, 0.354], [10.156, 8.968, 5.819], [8.249, 3.381, 2.22], [8.675, 8.487, 2.023], [8.139, 12.603, 8.207], [3.997, 8.078, 6.839], [9.721, 11.197, 9.166], [5.293, 11.362, 13.147], [8.869, 6.128, 12.543], [0.062, 12.161, 8.28], [7.047, 8.233, 8.248], [0.862, 3.398, 1.371], [13.076, 10.287, 1.669], [8.766, 12.663, 1.394], [1.776, 5.844, 11.531], [9.856, 4.083, 3.713], [8.489, 3.89, 13.292], [2.989, 3.606, 0.422], [3.586, 9.838, 8.301], [1.387, 10.47, 11.508], [6.156, 8.66, 6.156], [12.465, 1.008, 10.283], [4.48, 11.768, 7.279], [5.014, 2.881, 1.217], [5.994, 11.904, 9.081], [10.904, 9.494, 7.976], [5.991, 10.96, 5.614], [8.953, 10.855, 11.345], [9.132, 1.427, 8.433], [12.627, 12.248, 0.495], [8.539, 13.005, 12.357], [11.982, 7.932, 4.788], [9.69, 5.111, 8.283], [11.055, 1.69, 7.075], [11.617, 4.621, 9.505]]}}, "structure_relaxed_by_dft": {"cubic_cell_side_angstrom": 13.307, "positions_angstrom": {"H": [[7.29, 7.933, 1.635], [11.798, 8.093, 3.352], [8.971, 8.008, 5.983], [11.586, 9.543, 1.677], [6.27, 5.577, 10.912], [0.683, 3.271, 2.902], [4.198, 6.728, 0.279], [1.918, 0.624, 2.297], [11.342, 7.16, 0.931], [5.493, 9.294, 10.911], [0.528, 12.936, 0.472], [6.934, 6.862, 8.584], [10.199, 5.183, 6.813], [4.787, 6.608, 9.517], [8.424, 8.769, 8.532], [1.994, 2.416, 5.219], [11.297, 4.175, 2.839], [12.327, 7.562, 9.949], [3.138, 9.915, 2.39], [6.131, 4.435, 4.16], [12.554, 6.995, 7.607], [7.408, 6.626, 12.668], [13.011, 1.201, 11.97], [9.55, 2.846, 12.503], [3.151, 3.851, 3.642], [7.096, 3.684, 7.104], [12.965, 5.469, 3.376], [2.609, 6.458, 2.363], [2.975, 2.713, 11.563], [9.09, 6.045, 11.084], [3.905, 5.018, 7.924], [0.189, 0.726, 5.848], [4.028, 3.56, 5.877], [13.289, 4.529, 0.952], [6.699, 7.954, 5.025], [11.826, 4.591, 5.349], [9.552, 1.537, 9.903], [5.0, 1.237, 4.013], [7.573, 10.135, 11.388], [11.343, 4.681, 10.964], [1.527, 11.696, 3.244], [2.378, 2.921, 7.752], [9.67, 5.3, 4.261], [2.95, 13.189, 4.354], [6.081, 8.356, 13.014], [0.088, 8.053, 12.805], [6.967, 1.42, 10.248], [2.098, 8.285, 0.763], [0.281, 2.138, 0.818], [2.291, 0.064, 12.528], [10.622, 8.273, 8.758], [6.44, 5.802, 2.171], [6.765, 11.394, 0.17], [4.593, 4.002, 10.235], [7.167, 3.754, 9.516], [3.75, 8.715, 12.487], [0.523, 5.911, 12.219], [4.493, 6.182, 3.838], [1.274, 5.26, 7.291], [8.983, 7.752, 3.289], [12.971, 1.317, 3.439], [3.583, 13.003, 6.905], [9.19, 6.482, 8.548], [7.159, 1.942, 5.484], [0.625, 2.974, 11.729], [10.691, 8.605, 10.789]], "Si": [[11.685, 12.274, 9.892], [1.808, 6.933, 9.532], [5.468, 1.081, 2.598], [10.624, 9.429, 12.033], [5.847, 10.755, 3.266], [12.726, 5.657, 4.831], [12.394, 13.224, 6.477], [0.103, 10.721, 3.898], [1.812, 3.42, 10.948], [3.796, 6.415, 8.424], [2.636, 12.803, 2.951], [12.441, 2.64, 8.81], [6.579, 0.948, 11.614], [6.399, 4.404, 2.693], [3.654, 5.561, 12.832], [1.292, 0.246, 9.572], [1.596, 9.274, 9.468], [13.284, 9.837, 7.801], [11.622, 12.086, 4.565], [0.515, 9.123, 5.555], [8.179, 1.024, 4.886], [5.267, 4.605, 11.419], [7.781, 1.072, 2.595], [2.781, 3.671, 5.072], [7.981, 3.524, 8.292], [10.282, 2.103, 4.963], [5.582, 9.659, 9.473], [11.563, 0.826, 3.414], [4.388, 9.078, 2.384], [10.866, 0.35, 1.212], [8.237, 10.704, 2.701], [4.932, 12.619, 11.183], [3.479, 7.159, 3.357], [6.298, 2.982, 12.746], [10.374, 1.278, 12.306], [12.368, 11.047, 11.771], [4.679, 12.321, 1.93], [7.967, 12.223, 5.924], [1.003, 9.054, 0.12], [9.536, 10.937, 4.725], [12.892, 6.557, 8.999], [4.859, 9.11, 0.081], [1.47, 2.444, 8.834], [2.543, 12.575, 11.284], [1.491, 5.479, 5.831], [2.32, 7.621, 5.327], [10.108, 7.752, 0.338], [10.119, 8.948, 5.854], [8.397, 3.313, 2.179], [8.624, 8.468, 2.026], [8.087, 12.622, 8.238], [3.993, 8.109, 6.837], [9.715, 11.259, 9.205], [5.304, 11.385, 13.151], [8.792, 6.085, 12.547], [0.021, 12.102, 8.251], [7.035, 8.312, 8.272], [0.819, 3.392, 1.424], [12.925, 10.209, 1.672], [8.767, 12.638, 1.385], [1.807, 5.719, 11.484], [10.049, 4.004, 3.627], [8.46, 3.811, 13.234], [3.001, 3.851, 0.878], [3.543, 9.864, 8.296], [1.346, 10.457, 11.528], [6.151, 8.746, 6.167], [12.458, 1.041, 10.591], [4.409, 11.823, 7.299], [5.011, 2.998, 1.433], [5.945, 11.946, 9.105], [10.881, 9.526, 8.006], [5.925, 11.043, 5.612], [8.877, 10.866, 11.353], [9.063, 1.444, 8.483], [12.543, 12.193, 0.504], [8.508, 13.02, 12.376], [11.943, 7.885, 4.824], [9.692, 5.126, 8.216], [11.019, 1.664, 7.173], [11.597, 4.685, 9.492]]}}, "run_times": ["melt and quenches on learned NEPs in LAMMPS, and an anneal on PET-MAD-S 1.6, 6 runs (146 to 147 atoms): 6,146 to 6,709 s each on 4 vCPUs (AMD EPYC).", "r²SCAN+rVV10 relaxation in VASP, 6 runs (146 to 147 atoms): 309 to 954 s each on 16 vCPUs (AMD EPYC, Intel Xeon).", "r²SCAN response to a field in VASP, with no result, 3 runs: 70 to 124 s each on 16 vCPUs (AMD EPYC).", "r²SCAN+rVV10 elastic constants in VASP, 6 runs (146 to 147 atoms): 751 to 1,711 s each on 16 vCPUs (AMD EPYC, Intel Xeon).", "HSE06 levels in VASP, 4 runs (146 to 147 atoms): 102 to 495 s each on 16 vCPUs (AMD EPYC, Intel Xeon).", "r²SCAN optical spectrum in VASP, 4 runs (146 to 147 atoms): 640 to 768 s each on 16 vCPUs (AMD EPYC, Intel Xeon).", "r²SCAN response to a field in VASP (147 atoms): 1,012 s on 16 vCPUs (AMD EPYC).", "r²SCAN+rVV10 force constants in VASP (147 atoms): 729 s on 16 vCPUs (AMD EPYC)."]}